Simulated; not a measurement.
{"formula": "Cs2UO4", "space_group": "I4/mmm", "property": "barrier to an ion's migration", "of": {"ion": "O", "charge": -2, "mechanism": "vacancy", "path": "the easiest that leads in all three directions"}, "method": {"name": "r²SCAN in a supercell, on paths from nudged elastic bands in the learned potential PET-OMat", "program": "The DFT code, with UPET 0.3.1 and ASE 3.30 for the paths", "known_error": "For doubly charged ions in crystals without moments we have compared only four barriers with measurements, which plain r²SCAN missed by 0.1 to 0.3 eV, three of them too low; the highest of those barriers is about 2.7 eV."}, "notes": ["The barrier is the least energy, above the lowest form of one isolated vacancy, at which the hops that were found join into one network in three directions. The energy to make the vacancy, its binding to other defects, and zero-point motion are left out.", "The supercell has 63 atoms and repeats every 12.0 Å, with the crystal's lattice held. The vacancy is made by removing O²⁻, against a uniform background charge, so no polaron goes with it.", "The potential's own figures come from structures that the learned potential PET-OMat relaxed and DFT didn't. The potential was trained on PBE, and has no notion of charge.", "Within one search, any second potential only recalculates the energies, with no atom moved, and its figures aren't given here.", "An element's sites are numbered in the order in which the structure lists them.", "The search follows a limited number of forms and hops, and can miss a lower path.", "Fixed settings of the search for hops, unless a run says otherwise: BFGS relaxes the defect's forms to 0.015 eV/Å or for 150 steps, whichever comes first. Each hop is first relaxed halfway along, in up to 5 of the roomiest ways past the atoms in between. Only hops that may bear on a barrier, and a few more, get a band, by one of those ways. Another way gets one only if its middle lies below that band's top, so a lower way can be missed. A band starts with 5 to 9 images between its ends, and has springs of 1 eV/Å² and the improved tangent. FIRE moves it to 0.3 eV/Å or for 25 steps, and then, with its top image climbing and looser limits for the others, to 0.04 eV/Å or for 80 steps. A band that passes a resting place is split there. A top image that hasn't settled is then moved on its own, by BFGS. A hop is given up if its ends relax to other places, if over 0.12 eV/Å is left on its top image, or if an atom jumps over 2.2 Å between images. In a larger cell BFGS relaxes each form and saddle to 0.01 eV/Å or for 110 steps, with a saddle kept from moving along its unstable mode, or along its band if none is found. It counts as lost there if its fastest atom's distance to one of its 4 nearest neighbours changes by over 0.3 Å. Any band still running 120 minutes into the search is stopped, and so is any relaxation at 180 minutes.", "Fixed settings of the denser bands in PET-OMat: up to 12 hops that still have no saddle, and may decide the easiest path or the barrier that was asked for, get such bands from two starts, and keep the lower. Those have 7 to 35 images between their ends, whatever number the run has set, and springs of 5 eV/Å². FIRE moves them whole for up to 250 steps, and only then do their top images climb, by BFGS. They are given up 220 minutes into the search, and in this potential the search's other two limits on time are 180 minutes longer than usual.", "Fixed settings of DFT's correction of a hop: it takes up to 10 quasi-Newton steps, which start from the potential's force constants and move no atom over 0.2 Å. They end once the next is predicted to change the energy by under 0.02 eV, or 0.06 after the last that is allowed, and that change is added. A saddle whose first forces reach 0.15 eV/Å (rms) is also tested by a step off it, if any step is left.", "The values leave out spin–orbit coupling.", "The remaining notes are on the crystal's structure and ground state.", "Where empty 5f levels set the gap, that in r²SCAN can be far narrower than a hybrid functional's, and we haven't tested it against measurement.", "With spin–orbit coupling a gap in r²SCAN is usually too narrow, so it needn't be nearer the real one than the gap without."], "caution": "Some of these results are doubtful; see the notes after them.", "structure": {"cell": {"a": 4.404, "c": 14.974}, "sites": [["Cs", "4e", 0, 0, 0.3445], ["U", "2a", 0, 0, 0], ["O", "4c", 0, 0.5, 0], ["O", "4e", 0, 0, 0.1284]], "relaxed_in": "r²SCAN", "starting_structure": "a calculated one from the Materials Project"}, "values": {"barrier_in_all_three_directions_eV": 4.43, "hops_calculated_in_DFT": [{"between": "O2 and O2", "length_Å": 4.79, "direction": "along ⟨221⟩", "saddle_above_the_lowest_form_eV": 4.43}], "energy_above_the_lowest_form_eV": {"O2": 0.0, "O1": 0.43}, "neighbours_of_the_moving_ion": {"at_the_limiting_saddle": "4 Cs at 2.52 to 2.85 Å and 4 O at 3.39 to 3.83 Å", "nearest_other_atom_there": "U at 4.19 Å", "nearest_Cs_there_had_they_not_moved": "2.29 to 3.06 Å", "nearest_Cs_when_it_is_on_its_lattice_site": "5 at 3.14 to 3.23 Å"}, "by_the_learned_potential_alone": {"barrier_in_all_three_directions_without_size_correction_eV": null, "energies_along_the_limiting_hop_without_size_correction_eV": [0.0, 0.26, 1.83, 3.38, 4.14, 4.33, 4.2, 3.55, 2.04, 0.36, 0.0], "limiting_hop_bows_by_Å": 0.7}}, "ground_state": {"method": "r²SCAN", "program": "dft", "energy_above_hull_meV_per_atom": 0, "magnetic_order": "none"}, "notes_on_the_results": {"notes": ["As the potential relaxes it in this supercell, without DFT, the vacancy is lowest at O2. It is 0.43 eV higher at O1.", "The path also needs 1 other kind of hop, with a lower saddle, which this calculation left to the potential.", "The barrier isn't corrected for the strain between the defect and its periodic copies, which is often worth 0.1 eV. The potential's correction, from a cell of 252 atoms (18.7 Å), wasn't applied, since not every form and saddle could be followed into that cell. By a sum over point charges, the charge's interaction with its copies makes the barrier too high by about 1.0 eV divided by the static permittivity, which wasn't calculated.", "On the potential's vacancy and saddle, r²SCAN found forces of 0.58 eV/Å (rms). Relaxing them in r²SCAN moved atoms by up to 0.22 Å. That took 2 steps for the vacancy and 2 steps for the saddle.", "Of 9 candidate hops, the potential has a finished band for each. With no correction for the cell's size, it has the limiting hop's top at 4.33 eV. The lowest hops that this calculation left to the potential are one from O2 to O1, of 2.92 Å in the bc plane, with its top at 0.86 eV; one from O1 to O1, of 3.11 Å along ⟨110⟩, at 1.36 eV; one from O2 to O2, of 4.40 Å along a, at 2.05 eV.", "The easiest path, which crosses the crystal in the ab plane, takes 0.76 eV, by a calculation that rests partly on structures which only the potential relaxed.", "The potential's own barrier has no value, since the top of a hop that may decide the barrier changes from 0.86 to 0.63 eV between supercells of 63 and 252 atoms. Taken as they stand, its energies give 4.33 eV in this supercell. The potential's own barrier is rough, as any over 3 eV is, since a potential learns few cells that are so squeezed."]}, "run_times": {"this_property": ["The learned potential PET-OMat, relaxations and nudged elastic bands for a vacancy's hops, then single points of the smaller cell in MACE-MPA-0 (62 atoms, at least 9 paths, minima and saddles relaxed again with 251 atoms): 2.1 h on 16 vCPUs (AMD EPYC).", "The learned potential PET-OMat, finite-difference Hessian to precondition DFT's steps, 3 runs (62 atoms): 29 to 41 s each on 4 vCPUs, summing to 1.8 min.", "r²SCAN single point, 10 runs (62 atoms, 1 k-point, charged cell): 25 to 50 s each on 4 vCPUs (AMD EPYC), summing to 5.9 min.", "Together these used 34 vCPU-hours."]}}